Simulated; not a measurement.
{"formula": "C5H4N2O5Pb", "space_group": "P2_1/c", "property": "electric field gradients and quadrupole couplings", "method": {"name": "r²SCAN+rVV10", "program": "dft", "known_error": "In our tests on 74 crystals, 83 quadrupole couplings of various elements lay typically 10% from the measured ones, and within 25% four times in five, though small ones can be far off."}, "notes": ["The gradients are for atoms at rest. Vzz is the tensor's principal value of largest size. A coupling is the size of eQVzz/h, for the isotope's tabulated quadrupole moment Q (Stone, IAEA, INDC(NDS)-0833, 2021). A site's number counts its element's sites in the structure's order.", "Spin–orbit coupling is left out, which can move the gradients at and beside Pb. In our tests it moved some heavy elements' by next to nothing, and Bi's in Bi₂Se₃ by over half.", "We haven't compared a gradient at Pb with measurement, so the known error doesn't cover it.", "Our tests had no ²H, and no ¹⁴N in a molecule. Where water or a CH₃, NH₃ or NH₄ group turns, a measured coupling is an average, and can be far smaller.", "The remaining notes are on the crystal's structure and ground state.", "The gap in r²SCAN+rVV10 is typically 20 to 30% too narrow, by our tests."], "caution": "Some of these results are doubtful; see the notes after them.", "values": {"sites": {"Pb": {"Vzz_1e21_V_per_m2": -12.9, "asymmetry": 0.09}, "C1": {"Vzz_1e21_V_per_m2": 3.55, "asymmetry": 0.28}, "C2": {"Vzz_1e21_V_per_m2": 3.3, "asymmetry": 0.09}, "C3": {"Vzz_1e21_V_per_m2": -2.42, "asymmetry": 0.3}, "C4": {"Vzz_1e21_V_per_m2": -2.04, "asymmetry": 0.29}, "C5": {"Vzz_1e21_V_per_m2": -1.44, "asymmetry": 0.14}, "O1": {"Vzz_1e21_V_per_m2": -11.3, "asymmetry": 0.94, "isotope": "17O", "quadrupole_coupling_size_MHz": 7.02, "highest_NQR_line_MHz": 1.87}, "O2": {"Vzz_1e21_V_per_m2": -10.1, "asymmetry": 0.92, "isotope": "17O", "quadrupole_coupling_size_MHz": 6.23, "highest_NQR_line_MHz": 1.67}, "O3": {"Vzz_1e21_V_per_m2": -13.4, "asymmetry": 0.48, "isotope": "17O", "quadrupole_coupling_size_MHz": 8.27, "highest_NQR_line_MHz": 2.38}, "O4": {"Vzz_1e21_V_per_m2": -13.3, "asymmetry": 0.52, "isotope": "17O", "quadrupole_coupling_size_MHz": 8.23, "highest_NQR_line_MHz": 2.36}, "O5": {"Vzz_1e21_V_per_m2": -11.1, "asymmetry": 0.78, "isotope": "17O", "quadrupole_coupling_size_MHz": 6.9, "highest_NQR_line_MHz": 1.89}, "N1": {"Vzz_1e21_V_per_m2": -3.01, "asymmetry": 1.0, "isotope": "14N", "quadrupole_coupling_size_MHz": 1.49, "highest_NQR_line_MHz": 1.49}, "N2": {"Vzz_1e21_V_per_m2": -5.72, "asymmetry": 0.3, "Vzz_axis": "at 51° to its shortest bond (to C)", "isotope": "14N", "quadrupole_coupling_size_MHz": 2.82, "highest_NQR_line_MHz": 2.33}, "H1": {"Vzz_1e21_V_per_m2": 3.06, "asymmetry": 0.12, "isotope": "2H", "quadrupole_coupling_size_MHz": 0.211, "highest_NQR_line_MHz": 0.165}, "H2": {"Vzz_1e21_V_per_m2": 3.47, "asymmetry": 0.09, "isotope": "2H", "quadrupole_coupling_size_MHz": 0.24, "highest_NQR_line_MHz": 0.186}, "H3": {"Vzz_1e21_V_per_m2": 2.49, "asymmetry": 0.16, "isotope": "2H", "quadrupole_coupling_size_MHz": 0.172, "highest_NQR_line_MHz": 0.136}, "H4": {"Vzz_1e21_V_per_m2": 2.83, "asymmetry": 0.09, "isotope": "2H", "quadrupole_coupling_size_MHz": 0.196, "highest_NQR_line_MHz": 0.151}}}, "structure": {"cell": {"a": 6.974, "b": 15.581, "c": 6.724, "beta": 100.23}, "sites": [["Pb", "4e", 0.231, 0.0763, 0.4822], ["C", "4e", 0.2472, 0.2179, 0.1118], ["C", "4e", 0.3291, 0.6158, 0.1889], ["C", "4e", 0.3416, 0.6529, 0.6977], ["C", "4e", 0.3909, 0.7074, 0.2078], ["C", "4e", 0.4383, 0.2503, 0.2135], ["O", "4e", 0.0483, 0.057, 0.7926], ["O", "4e", 0.1316, 0.2278, 0.5138], ["O", "4e", 0.1567, 0.6019, 0.2107], ["O", "4e", 0.2097, 0.1394, 0.1232], ["O", "4e", 0.4466, 0.5588, 0.1512], ["N", "4e", 0.2545, 0.7294, 0.6557], ["N", "4e", 0.473, 0.163, 0.7205], ["H", "4e", 0.1028, 0.0885, 0.9178], ["H", "4e", 0.0998, -0.0016, 0.8082], ["H", "4e", 0.1094, 0.7405, 0.5934], ["H", "4e", 0.265, 0.5928, 0.6692]], "relaxed_in": "r²SCAN+rVV10", "starting_structure": "a measured one from the Crystallography Open Database"}, "ground_state": {"method": "r²SCAN+rVV10", "program": "dft", "energy_above_hull_meV_per_atom": 121, "magnetic_order": "none"}, "notes_on_the_results": {"notes": ["By Löwdin's projections, N1's p orbital along the axis of Vzz holds 1.44 electrons, and the two across it 1.26 each on average; N2's p orbital along the axis of Vzz holds 1.49 electrons, and the two across it 1.21 each on average. These counts move charge from anions to cations, so they compare only between sites with like neighbours, and to about 0.03 electron. In our tests such counts followed large changes of a gradient, but not always those of about 10%.", "Where the asymmetry is near 1, Vzz's sign and axis say little."]}, "run_times": {"this_property": ["r²SCAN+rVV10 single point with electric field gradients (68 atoms, 60 k-points): 36 s on 16 vCPUs (AMD EPYC).", "r²SCAN+rVV10 single point (68 atoms, 60 k-points): 55 s on 16 vCPUs (AMD EPYC).", "Together these used 24 vCPU-minutes."]}}